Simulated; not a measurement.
{"formula": "HgBeSe2", "space_group": "Pna2_1", "property": "point defect", "of": {"defect": "Ni on Hg's site"}, "method": {"name": "r²SCAN supercell at one k-point, searched from several starting structures in PBEsol, corrected for its size, and set against HSE06's band edges", "program": "VASP 6.6.1, with our DFT code for the band edges and the permittivity, and pydefect 0.10.1 for the correction", "known_error": "Twenty-nine levels of Ti to Cu, nearly all in tetrahedral semiconductors, were 0.2 eV from measured ones on average, but both in gaps of over 3.5 eV were 0.8 too high; formation energies were 0.5 eV off for Schottky and Frenkel pairs, nearly all in halides, and a like calculation of neutral oxygen vacancies was 0.8 eV off."}, "notes": ["Charges from +4 to −4 were calculated, in a supercell of 48 atoms whose images lie 9.5 Å apart. There, at one mean-value k-point, away from Γ, VASP relaxed 48 defect structures with PBEsol, and then, with r²SCAN, the best at each charge that the defect held. A relaxation stops, often at its first step in the second functional, once it is predicted to gain under 4 meV more in the first or 8 meV in the second, and that gain is counted. One that runs out of steps may have up to 50 meV left. The size correction (after Kumagai and Oba) uses a static permittivity of 13.3 to 14.6 by axis.", "The remaining notes are on the crystal's structure and ground state.", "The gap in r²SCAN is typically 20 to 30% too narrow, by our tests.", "With spin–orbit coupling a gap in r²SCAN is usually too narrow, so it needn't be nearer the real one than the gap without."], "caution": "Some of these results are doubtful; see the notes after them.", "structure": {"cell": {"a": 6.797, "b": 8.027, "c": 6.567}, "sites": [["Hg", "4a", 0.0879, 0.1249, 0], ["Be", "4a", 0.0712, 0.6256, 0.0068], ["Se", "4a", 0.0536, 0.5962, 0.6653], ["Se", "4a", 0.1103, 0.1527, 0.5978]], "relaxed_in": "r²SCAN", "starting_structure": "a calculated one from the Alexandria database"}, "values": {"host_band_gap_eV": 1.92, "stable_charges": [1, 0, -1], "further_charges_may_be_stable": true, "transition_levels": [{"charges": "+1/0", "above_valence_band_eV": 0.09, "below_conduction_band_eV": 1.83}, {"charges": "0/-1", "above_valence_band_eV": 1.51, "below_conduction_band_eV": 0.41}], "formation_energy_with_fermi_level_at_valence_band_top_eV": {"+2": 1.19, "+1": 0.53, "0": 0.61, "-1": 2.12, "-2": 4.57}, "formation_energy_with_fermi_level_in_mid_gap_eV": 0.61, "growth_for_these_energies": {"favours_the_defect": "most", "chemical_potentials_from_elements_at_0_K_eV": {"Ni": -0.24, "Hg": 0.0}, "in_equilibrium_with": ["the phases into which the crystal would decompose, in its place", "solid HgSe from the Materials Project", "solid HgNi₂Se₃ (structure by analogy)"]}, "unpaired_electrons": {"+1": 3, "0": 2, "-1": 1}, "capture_of_a_carrier": {"charge_before": -1, "captures": "hole", "zero_phonon_line_eV": 1.51, "relaxation_energy_eV": 0.23, "mean_phonon_energy_meV": 32, "huang_rhys_factor": 7.3, "classical_barrier_to_nonradiative_capture_eV": 1.74, "emission_peak_if_radiative_eV": 1.27, "emission_width_at_300_K_eV": 0.27}}, "ground_state": {"method": "r²SCAN", "program": "our DFT code", "energy_above_hull_meV_per_atom": 30, "magnetic_order": "none"}, "notes_on_the_results": {"notes": ["Aligned by the mean electrostatic potential, HSE06's valence-band top lies 0.29 eV below r²SCAN's, and its conduction-band bottom 0.18 eV above r²SCAN's, whose gap is 1.45 eV with the supercell's settings. These values leave out spin–orbit coupling, which narrows the ground state's gap by 0.10 eV. Unless it is said below, a deep level stays put while those edges move, so its depth changes by that edge's shift.", "At a charge of 0, with two unpaired electrons and 81% of the atoms' spin on one Ni, it has 4 Se at 2.44 to 2.51 Å, where Hg had 4 Se at 2.66 to 2.68 Å. At a charge of −1, with one unpaired electron and 90% of the atoms' spin on one Ni, it has 4 Se at 2.43 to 2.49 Å, where Hg had 4 Se at 2.66 to 2.68 Å. At a charge of +1, with three unpaired electrons and 60% of the atoms' spin on one Ni, it has 4 Se at 2.41 to 2.44 Å, where Hg had 4 Se at 2.66 to 2.68 Å.", "At a charge of −2 it or the atoms near it can rearrange, but the best such structure that was found misses being stable by 0.54 eV where it comes nearest: it has 4 Se at 2.42 to 2.49 Å and 1 Hg at 2.55 Å, where Hg had 4 Se at 2.66 to 2.68 Å, and one Hg atom has moved 1.3 Å towards the defect's site.", "These energies put the crystal 30 meV per atom above its competing phases of other formulas, so it is taken as level with them, which narrows the chemical potentials' range or fixes them.", "At a charge of −1 the defect can capture a hole from the valence-band top, which frees 1.51 eV. The atoms then move, by 3.4 amu^½ Å in mass-weighted distance, and give 0.23 eV to phonons, so the emission peaks at 1.27 eV. Of that relaxation, 0.11 eV is the correction for the cell's size, mostly for the ions' polarisation beyond it. The motion and its forces are only those within the cell. By the forces that set off that motion, the phonons' mean energy is 32 meV, and so the Huang–Rhys factor is 7.3. That makes the band 0.20 eV wide at half its height in the cold, and 0.27 eV at 300 K. The two states' parabolas cross 1.7 eV up, which is the classical barrier to capture without light. Any error in HSE06's gap passes into these energies. Stiff modes rule the phonons' mean energy, so the Huang–Rhys factor is a lower bound. This isn't the light of a transition within Ni's own d or f shells, which wasn't calculated. In our tests in GaN, this method's emission peaks were 0.15 to 0.9 eV too low.", "Where Ni has a partly filled d or f shell, its levels are less sure, since r²SCAN misplaces such a shell. At a charge of +2 a state with four unpaired electrons lay lowest in PBEsol, but had some of its charge in a band. So the one that was kept, with no unpaired electrons, may be an excited state, and that charge more stable than it seems.", "These numbers aren't settled, and are only for information. With the Fermi level at the valence-band top, the formation energy came out at 2.60 eV at a charge of +4.", "With the Fermi level at the valence-band top, the formation energy is 7.40 eV at a charge of −3 and 10.49 eV at −4. By these runs those charges are never stable, and in a larger cell the defect may not keep them.", "At a charge of +2, where it isn't stable, the last carriers may be the band's own, which only so small a cell holds near the defect. The level (+1/0) lies inside r²SCAN's own valence band, and would leave the gap if it moved with that edge to HSE06's. The level (+1/0) lies so near the valence-band top that the charge +1 may not be stable. An electron that might trap itself beside it wasn't sought. Only the nearest neighbours are listed, so longer bonds may be left out."]}, "run_times": {"this_property": ["Our DFT code, r²SCAN single point (16 atoms, 36 k-points): 16 s on 4 vCPUs (AMD EPYC).", "Our DFT code, HSE06 single point (16 atoms, 54 k-points): 5.3 min on 16 vCPUs (Intel Xeon).", "Our DFT code, r²SCAN single point with band energies (16 atoms, 54 k-points, bands at 4 k-points): 27 s on 4 vCPUs (AMD EPYC).", "Our DFT code, r²SCAN DFPT Γ-point phonons, permittivity and Born charges with their ground state (16 atoms, 72 k-points, further k-points of its own for the field's response): 3.0 min on 16 vCPUs (AMD EPYC).", "pydefect, finite-size charge corrections, 55 runs: 2 to 3 s each on 4 vCPUs (AMD EPYC), summing to 2.4 min.", "Its runs, timed or not, include those on the perfect crystal, and any on an element, but not those behind its hull of competing phases."]}}